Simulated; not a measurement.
{"formula": "Al(OH)2Cl·2H2O", "space_group": "C2/c", "property": "Bader charges", "method": {"name": "r²SCAN+rVV10, with Bader's analysis of the density", "program": "our DFT code", "known_error": "In our tests on over 100 crystals, our DFT code's and VASP's mean charges of an element differed by 0.01 e in the median, and by about 0.3 e at most, in perchlorates, where our DFT code's match a calculation with all the electrons."}, "notes": ["Sites are numbered by element in the order of the structure's list, and are given only where an element's atoms differ by 0.05 e or more.", "A Bader charge is not an oxidation state: in a salt it's usually smaller, and in an alloy it also counts how the atoms share the space.", "Our own script averages the atoms' charges, and gives any maximum of the density on a bond between two like atoms of a non-metal or metalloid to those atoms.", "The remaining notes are on the crystal's structure and ground state.", "The gap in r²SCAN+rVV10 is typically 20 to 30% too narrow, by our tests."], "structure": {"cell": {"a": 8.731, "b": 13.146, "c": 5.123, "beta": 124.44}, "sites": [["Al", "4e", 0, 0.0506, 0.25], ["O", "8f", 0.1399, 0.0399, 0.6851], ["O", "8f", 0.1503, 0.1642, 0.2705], ["H", "8f", 0.0906, 0.2166, 0.1055], ["H", "8f", 0.2492, 0.0769, 0.8429], ["H", "8f", 0.268, 0.1502, 0.2961], ["Cl", "4e", 0, 0.6648, 0.25]], "relaxed_in": "r²SCAN+rVV10", "starting_structure": "a measured one from the Crystallography Open Database"}, "values": {"mean_charges_e": {"Al": 2.61, "O": -1.4, "H": 0.62, "Cl": -0.75}, "charges_of_unlike_sites_e": {"O1": -1.49, "O2": -1.3}, "mean_basin_volumes_Å3": {"Al": 3.1, "O": 16.3, "H": 2.1, "Cl": 34.4}}, "ground_state": {"method": "r²SCAN+rVV10", "program": "our DFT code", "energy_above_hull_meV_per_atom": 8, "magnetic_order": "none"}, "notes_on_the_results": {"notes": ["The basins leave out 5% of the cell, where the density is under 0.001 electrons per bohr³."]}, "run_times": {"this_property": ["Our DFT code, r²SCAN+rVV10 single point with Bader charges (24 atoms, 160 k-points): 11 s on 16 vCPUs (AMD EPYC)."]}}